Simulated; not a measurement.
{"formula": "Li2MoO3(TeO3)", "space_group": "P2_1/c", "property": "the band gap in LAK, TASK, mTASK or HLE17, semilocal stand-ins for a hybrid", "method": {"name": "a meta-GGA made for gaps, starting from the crystal as relaxed in r²SCAN", "program": "VASP 6.6.1", "settings": {"functional": "TASK"}, "run_in": "TASK", "in_general": "Each meta-GGA is self-consistent on the ground state's structure and magnetic order, without spin–orbit coupling. Against measured gaps, our mean signed errors for s–p semiconductors and for insulators over 4.5 eV were: TASK +0.1 and −0.5 eV, mTASK +0.4 and +0.5, LAK −0.2 and −2.4, HLE17 −0.3 and −1.7, and r²SCAN −0.6 and −2.5. All were low for oxides with empty d shells, and TASK averaged −0.7 in oxides and fluorides. VASP gives the levels, and our own scripts find the band edges. Any check in GPAW calls Libxc through a wrapper of our own for LAK and HLE17, and makes some of its PAW files afresh."}, "structure": {"cell": {"a": 5.378, "b": 13.071, "c": 8.437, "beta": 124.49}, "sites": [["Li", "4e", 0.0335, 0.0685, 0.2348], ["Li", "4e", 0.2606, 0.1458, 0.0169], ["Mo", "4e", 0.4736, 0.0892, 0.7545], ["Te", "4e", 0.1845, 0.7081, 0.9351], ["O", "4e", 0.1661, 0.055, 0.7675], ["O", "4e", 0.1943, 0.691, 0.71], ["O", "4e", 0.2179, 0.2495, 0.6908], ["O", "4e", 0.3025, 0.0209, 0.1627], ["O", "4e", 0.3107, 0.091, 0.5078], ["O", "4e", 0.3329, 0.6553, 0.4652]], "relaxed_in": "r²SCAN", "starting_structure": "a measured one from the Crystallography Open Database"}, "values": {"band_gap_in_TASK_in_eV": 3.78, "excess_of_the_least_direct_gap_over_the_band_gap_in_TASK_in_eV": 0.08}, "notes_on_the_results": {"notes": ["Band gap in TASK, by VASP, on the structure that r²SCAN gave: 3.78 eV, indirect, from Γ to a point near k = (0.07, 0.06, 0.43). The least direct gap is 3.86 eV, at Γ. Here k is in the reciprocal axes of the conventional cell.", "Band gap in r²SCAN itself, by our DFT code in the ground state: 3.36 eV, indirect, from Γ to a point near k = (0.07, 0.06, 0.43)."]}, "run_times": {"this_calculation": ["VASP, TASK ground state and band-edge search (40 atoms, 20 k-points): 21 min on 16 vCPUs (Intel Xeon)."]}}